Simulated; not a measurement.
{"formula": "Rb2CdO2", "space_group": "Pbcn", "property": "pair of antisites", "of": {"defect": "Cd and Rb on each other's sites", "charge": 0}, "method": {"name": "r²SCAN supercell, relaxed in a fixed cell", "program": "dft", "known_error": "It wasn't checked against measurement; in our tests larger cells changed it by up to 0.52 eV, and may change it by more where the two atoms aren't neighbours or leave their sites."}, "notes": ["Two nearby atoms of unlike elements, from among Cd and Rb, were exchanged in a supercell of 80 atoms that repeats every 12.5 Å, and all atoms were relaxed in the fixed cell.", "Only the neutral defect was calculated, though in a crystal with a gap a charged one may cost less.", "The remaining notes are on the crystal's structure and ground state.", "The gap of an oxide of Zn, Cd, In or tetravalent Sn in r²SCAN is often half the real one."], "caution": "The crystal's structure or ground state is in some doubt; see the notes after the results.", "values": {"energy_to_exchange_two_nearby_atoms_eV": 1.5}, "structure": {"cell": {"a": 10.598, "b": 6.373, "c": 6.272}, "sites": [["Rb", "8d", 0.1556, 0.1103, 0.0991], ["Cd", "4c", 0, 0.5356, 0.25], ["O", "8d", 0.0959, 0.3112, 0.4825]], "relaxed_in": "r²SCAN", "starting_structure": "a calculated one from the Materials Project"}, "ground_state": {"method": "r²SCAN", "program": "dft", "energy_above_hull_meV_per_atom": 0, "magnetic_order": "none"}, "notes_on_the_results": {"notes": ["The cheapest pair is Cd–Rb (3.80 Å), whose exchange takes 1.50 eV.", "The mean distance to the atoms that were nearest to each site goes from 2.24 to 2.73 Å with Rb on Cd's site (4 O) and from 2.86 to 2.27 Å with Cd on Rb's site (4 O, which end at 2.19 to 2.36 Å). The distances that shorten by 0.4 Å or more, to under 3.6 Å, are 1 O–Rb from 4.04 to 2.97 Å, 2 Cd–O from 2.82 to 2.19 Å, 1 Cd–O from 2.80 to 2.34 Å, 1 Cd–O from 3.00 to 2.36 Å, 2 O–Rb from 4.12 to 3.25 Å, 1 O–Rb from 4.04 to 3.38 Å and 4 more, which may include new bonds. In all, 3 O move by 0.6 to 1.0 Å.", "The crystal's gap in r²SCAN is 1.83 eV, and the swap leaves no level deep in it, and no free electrons or holes. Its filled levels lie up to about 0.2 eV above the valence band.", "A learned potential (PET-OMat) gave DFT its first guesses, and found no other low minimum by pushing the atoms around this pair, leaving aside any in which it goes back. Also relaxed: Cd–Rb (3.55 Å), 0.24 eV higher; Cd–Rb (3.31 Å), 0.43 eV higher.", "The remaining notes are on the crystal's structure and ground state.", "Learned potentials relaxed some other structures of this formula and put them higher, and DFT didn't calculate them, so one may still be lower."]}, "run_times": {"this_property": ["The learned potential PET-OMat, relaxations of a supercell with an antisite pair (80 atoms, 3 defect positions): 60 s on 16 vCPUs (Intel Xeon).", "r²SCAN relaxation in a fixed cell, 4 runs (80 atoms, 9 k-points): from 62 s (5 steps) to 87 s (7 steps) on 16 vCPUs (AMD EPYC), summing to 4.6 min.", "r²SCAN single point, 7 runs (80 atoms): from 64 s (16 k-points) to 90 s (9 k-points, spin-polarised) on 16 vCPUs (AMD EPYC), summing to 9.0 min.", "r²SCAN single point, 2 runs (20 atoms): 19 s (36 k-points) and 26 s (64 k-points) on 4 vCPUs (AMD EPYC).", "Together these used 4.0 vCPU-hours.", "Its runs, timed or not, include those on the perfect crystal."]}}